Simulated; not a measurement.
{"title": "Diffusion of Re through IrSi, by Ir vacancies", "series": ["Guests in IrSi, on the Ir site", "Re in silicides, on a metal's site"], "method": "Plane-wave PAW DFT in our DFT code, in a neutral periodic cell of the ideal crystal, of fixed size, at 0 K, with no zero-point energy or spin–orbit coupling. The learned potential PET-OMat-S 1.0 proposed starting structures, and gives none of the values. r²SCAN relaxed them with quicker settings: a 2×2×2 k-mesh, a smearing of 0.2 eV, coarser grids, larger cores for a host's late metals, and plane waves that fade out around 390 eV. r²SCAN's energies are single points at those structures, on a 6×6×5 mesh (interpolated from a coarser one) with that cutoff at 570 eV and a search for lower electronic and magnetic states, and are extrapolated from a smearing of 0.1 eV to none. PBEsol, RPBE and optB86b-vdW gave single points on the coarse mesh, with spin only where r²SCAN has moments and with those structures stretched to each one's own lattice, and take r²SCAN's correction for the mesh.", "search": "The potential found 15 forms and tried 52 paths between them. r²SCAN then made 16 relaxations, screened the saddles that could matter by single points, and made 20 climbing-image elastic bands, from bent starts. No saddle's vibrations were calculated. The search allows one vacancy, within 5.1 Å of the guest, and at most one host atom on a wrong site, so it leaves out clusters of vacancies. This is diffusion through the perfect lattice, while in a real film grain boundaries are often much faster.", "definitions": "The migration barrier is the highest saddle of the lowest path found on which the guest can travel without end, over the defect's lowest form. The pair has to travel as a whole, so the vacancy must also get round the guest, or leave it and come back. A binding energy is positive where the two attract. The activation energies are the highest saddle over the lone guest on its site, with and without the cost of making the vacancy, and hold at low temperature while few guests are paired. But where a vacancy costs less than the binding energy, most guests on these sites are paired in equilibrium, so the one with equilibrium vacancies counts from the pair, and equals the migration barrier. Clusters aren't allowed for. A guest that prefers another sort of site has to pay that difference too. A removed host atom goes to a reservoir at either of two limits. Each is where the host meets that pure element (face-centred cubic Ir; diamond-cubic Si) or, if that comes first, where the other element's vacancies cost nothing. Each method has its own limits, which are named as in r²SCAN. These are outer bounds, which ignore antisites, the host's other compounds and any that the guest would form. A relaxation volume is by how much the defect would swell the crystal at a fixed shape (which the bulk modulus also assumes), and directions are on the conventional cell's three axes.", "known_errors": "Against measurements, the main method's activation energies with equilibrium vacancies, taken at a pure element's chemical potential or midway between the two and not at these records' narrower limits, were 51% off on average (2.25 eV, and at worst 101% too high, for Mo in MoSi₂) for 10 cases in TiC, ZrC, NbC, NiAl, MoSi₂, TiSi₂, CoSi₂ and TiN, and 9 were too high. That misses our mark for the values. The other functionals erred alike. The cell's size and the search's limits explain a part. The rest, which wasn't tested, is probably that real samples are off stoichiometry, and diffuse by clusters of defects or along boundaries. So diffusion in a real film may be many decades faster. The barrier wasn't checked apart from the other terms. In tests, a final mesh 1.6 times as dense moved 9 barriers by 0.01 eV on average (0.4% of their size, and 0.03 eV at most), and 21 vacancies' formation energies by 0.03 eV on average (1.4% of their size, and 0.13 eV at most). Cells of twice the size moved 14 barriers by 0.09 eV on average (3.0% of their size, and 0.39 eV at most), and 12 vacancies' formation energies by 0.07 eV on average (2.3% of their size, and 0.29 eV at most). VASP in our DFT code's place moved 7 barriers by 0.01 eV on average (0.3% of their size, and 0.02 eV at most), and 4 vacancies' formation energies by 0.01 eV on average (0.3% of their size, and 0.02 eV at most). The search can miss a lower path or form. Of 53 routes that a test searched again, twice as hard and with other potentials, 4 ended with a saddle or a resting form over 0.1 eV lower, and 2 with one that much higher, by up to 23% of the barrier. Binding energies are less sure in proportion. The denser mesh moved 7 of them by 0.03 eV on average (9% of their size, and 0.06 eV at most), and the larger cells moved 10 by 0.04 eV (10%, and 0.14 eV at most).", "host": {"name": "IrSi", "structure": "MnP type", "space_group": "Pnma (62)", "r²SCAN lattice constants, Å": [5.54, 3.259, 6.265], "r²SCAN bulk modulus, GPa": 242, "supercell": "96 sites, at least 11.61 Å from their images", "formation energy, eV per atom": {"r²SCAN": -0.73, "PBEsol": -0.73, "RPBE": -0.66, "optB86b-vdW": -0.65}, "r²SCAN mean Bader charges, e": {"Ir": -1.32, "Si": 1.32}, "r²SCAN chemical potentials, in eV from the pure elements'": {"Ir-rich": {"Ir": 0.0, "Si": -1.46}, "Si-rich": {"Ir": -1.46, "Si": 0.0}}}, "values": {"migration barrier, eV": {"r²SCAN": 3.02, "PBEsol": 3.12, "RPBE": 2.7, "optB86b-vdW": 2.75}, "vacancy's formation energy, eV": {"against pure Ir": {"r²SCAN": 1.83, "PBEsol": 1.8, "RPBE": 1.65, "optB86b-vdW": 1.65}, "Ir-rich": {"r²SCAN": 1.83, "PBEsol": 1.8, "RPBE": 1.65, "optB86b-vdW": 1.65}, "Si-rich": {"r²SCAN": 0.37, "PBEsol": 0.34, "RPBE": 0.32, "optB86b-vdW": 0.36}}, "activation energy with equilibrium vacancies, eV": {"Ir-rich": {"r²SCAN": 4.77, "PBEsol": 4.81, "RPBE": 4.27, "optB86b-vdW": 4.31}, "Si-rich": {"r²SCAN": 3.31, "PBEsol": 3.36, "RPBE": 2.94, "optB86b-vdW": 3.01}}, "binding energy of the lowest pair, eV": {"r²SCAN": 0.08, "PBEsol": 0.1, "RPBE": 0.08, "optB86b-vdW": 0.09}, "activation energy at a fixed concentration of vacancies, eV": {"r²SCAN": 2.94, "PBEsol": 3.01, "RPBE": 2.62, "optB86b-vdW": 2.65}, "r²SCAN binding energy of a pair 4.31 Å apart, partly with the quicker settings, eV": 0.01, "the path's highest hop that moves the guest": {"in which": "the guest moves 2.15 Å", "its top over the lowest pair, eV": {"r²SCAN": 3.02, "PBEsol": 3.12, "RPBE": 2.78, "optB86b-vdW": 2.82}}, "directions": "That barrier is for travel along [0 1 0] or any equivalent. A vacancy that goes further than 5.1 Å from the guest wasn't tried, and might open more directions at that barrier.", "migration barrier in all three dimensions (an upper bound), eV": {"r²SCAN": 3.14, "PBEsol": 3.21, "RPBE": 2.83, "optB86b-vdW": 2.84}, "agreement": "r²SCAN, PBEsol, RPBE and optB86b-vdW put the migration barrier from 2.70 to 3.12 eV, a spread of 14% of r²SCAN's value."}, "rates": {"about": "Each is log₁₀ of a rate in s⁻¹, as ν exp(−E/kT) with that functional's energy. ν is 3.8 THz, the frequency in a sine-shaped well of the limiting hop's r²SCAN height, length and mass. That leaves out the entropy and the number of equivalent hops, which can add two or more decades, and an error of 0.1 eV is 0.75 decades at 400 °C.", "one pair's passages over the highest saddle": {"100 °C": {"r²SCAN": -28.2, "PBEsol": -29.6, "RPBE": -23.9, "optB86b-vdW": -24.5}, "400 °C": {"r²SCAN": -10.0, "PBEsol": -10.8, "RPBE": -7.7, "optB86b-vdW": -8.0}, "800 °C": {"r²SCAN": -1.6, "PBEsol": -2.1, "RPBE": -0.1, "optB86b-vdW": -0.3}}}, "the lowest form, in r²SCAN": {"form": "The guest is on a site of Ir, 0.05 Å from its centre. Empty site: Ir (4.0 Å from the guest).", "guest's nearest atoms' distances, Å": {"Si": [2.42, 2.45, 2.48, 2.49, 2.54, 2.55], "Ir": [2.83, 2.91, 3.02, 3.05, 3.11]}, "guest's Bader charge, e": -0.36, "guest's Bader volume, Å³": 17.2, "guest's moment, μB": 0.0, "relaxation volume, Å³": -4.0, "atoms around the guest (x y z from it, Å)": "Si -1.17 1.54 1.45; Si -1.06 -1.61 1.51; Si -1.83 -0.02 -1.68; Si 0.97 -0.02 2.29; Si 1.76 1.62 -0.85; Si 1.72 -1.66 -0.89; Ir 2.77 -0.05 0.58; Ir -2.85 -0.05 0.57; Ir -0.06 1.65 -2.54; Ir -0.05 -1.63 -2.58; Ir -0.04 3.11 0.09; Ir -0.04 -3.19 0.01"}, "the highest saddle, in r²SCAN": {"on a hop in which": "the guest moves 2.15 Å", "guest's nearest atoms' distances, Å": {"Si": [2.25, 2.32, 2.38, 2.58], "Ir": [2.8]}, "guest's Bader charge, e": -0.85, "guest's Bader volume, Å³": 20.5, "guest's moment, μB": 0.0, "relaxation volume, Å³": 1.6, "atoms around the guest (x y z from it, Å)": "Si -1.99 0.90 0.54; Si 0.81 -1.29 1.75; Si 1.55 0.50 -1.73; Si 0.57 2.10 1.38; Ir 2.49 -1.27 -0.20; Ir -0.40 0.51 2.87; Si -1.24 -2.59 0.64; Ir 2.28 2.15 -0.25; Ir -2.99 -1.15 -0.15; Si -2.06 -0.98 -2.34; Ir -0.40 0.60 -3.19; Ir 2.36 0.60 2.25; Si 1.30 -2.71 -1.64"}, "path": {"about": "Energies here are r²SCAN's with the quicker settings, over form A, which is the lowest with the final ones. These hops can be repeated without end, and each round advances the guest by 3.26 Å along [0 1 0] on average.", "forms": {"A": {"energy, eV": 0.0, "form": "The guest is on a site of Ir, 0.05 Å from its centre. Empty site: Ir (4.0 Å from the guest)."}, "B": {"energy, eV": 0.06, "form": "The guest is on a site of Ir, 0.11 Å from its centre. Empty site: Ir (4.5 Å from the guest)."}, "C": {"energy, eV": 0.02, "form": "The guest is on a site of Ir, 0.18 Å from its centre. Empty site: Ir (2.7 Å from the guest)."}, "D": {"energy, eV": 0.11, "form": "The guest is on a site of Ir, 0.1 Å from its centre. Empty site: Ir (4.3 Å from the guest)."}, "E": {"energy, eV": 0.46, "form": "The guest is on a site of Ir, 0.15 Å from its centre. Empty site: Ir (3.4 Å from the guest)."}, "F": {"energy, eV": 2.66, "form": "The guest lies off the sites, 1.86 Å from the nearest. Empty sites: Ir (2.0 Å from the guest), Ir (2.0 Å from the guest)."}}, "hops": [{"from": "A", "to": "B", "in which": "an atom of Ir moves 2.63 Å", "top, eV": 2.78}, {"from": "B", "to": "C", "in which": "an atom of Ir moves 2.94 Å", "top, eV": 2.61}, {"from": "C", "to": "B", "in which": "an atom of Ir moves 2.94 Å", "top, eV": 2.61}, {"from": "B", "to": "D", "in which": "an atom of Ir moves 2.94 Å", "top, eV": 3.05}, {"from": "D", "to": "E", "in which": "an atom of Ir moves 2.65 Å", "top, eV": 3.05}, {"from": "E", "to": "F", "in which": "the guest moves 2.15 Å", "top, eV": 3.08}, {"from": "F", "to": "E", "in which": "the guest moves 2.15 Å", "top, eV": 3.08}, {"from": "E", "to": "D", "in which": "an atom of Ir moves 2.65 Å", "top, eV": 3.05}, {"from": "D", "to": "B", "in which": "an atom of Ir moves 2.94 Å", "top, eV": 3.05}, {"from": "B", "to": "A", "in which": "an atom of Ir moves 2.63 Å", "top, eV": 2.78}]}, "run_times": ["r²SCAN relaxation of the perfect supercell, in our DFT code (96 atoms): 40 s on 16 vCPUs (AMD EPYC).", "r²SCAN single points at the full cutoff, on the fine mesh with a search for lower electronic states, and on the coarse mesh, in our DFT code, 12 runs (95 to 96 atoms): 24 to 37 s each on one H100.", "single points in PBEsol, RPBE, optB86b-vdW, in our DFT code, 4 runs (95 to 96 atoms): 10 to 69 s each on one H100.", "relaxations of a reference crystal or molecule in each functional, in our DFT code, 8 runs (1 to 8 atoms): 8 to 105 s each on 8 vCPUs (AMD EPYC).", "a search for forms and paths with the learned potential PET-OMat-S 1.0, which only proposes structures (95 atoms): 947 s on 8 vCPUs (AMD EPYC).", "a stretch of the search for the lowest path, which is many r²SCAN relaxations and elastic bands, in our DFT code (95 atoms): 736 s on one H100.", "a search for single sites' forms with the learned potential PET-OMat-S 1.0, which only proposes structures, 2 runs (95 to 96 atoms): 69 to 237 s each on 4 vCPUs (AMD EPYC, Intel Xeon).", "r²SCAN relaxations of one site, in our DFT code, 2 runs (95 to 96 atoms): 61 to 130 s each on 8 vCPUs (AMD EPYC, AMD EPYC 9755)."]}